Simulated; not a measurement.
{"formula": "AgMn3(H2AsO4)(AsO4)2", "space_group": "C2/c", "property": "effective masses", "method": {"name": "r²SCAN+U without spin–orbit coupling or phonons, as the bare bands' conductivity masses, averaged over each edge's carriers at 300 K", "program": "The DFT code and BoltzTraP2 26.3.1"}, "notes": ["A carrier's mass is the harmonic mean over directions.", "The distance to the next band is the least at one k-point, among the states within 0.1 eV of the edge.", "The masses are averaged over magnetic domains.", "The moments are held in their order, which a real crystal may have lost at 300 K. Another order, even of nearly the same energy, can halve or double a heavy mass.", "These masses can depend strongly on the U, and with the same U two codes differed by a quarter in one of our tests. Real carriers in such a crystal may hop as small polarons, which are left out.", "Coordinates of k are in the reciprocal axes of the conventional cell.", "The remaining notes are on the crystal's structure and ground state.", "In our tests on oxides of divalent Mn or Ni, the gap in r²SCAN with a U was mostly too narrow, by up to 1.8 eV.", "r²SCAN+U can choose the wrong magnetic order, or give one to a crystal that really has none."], "caution": "Some of these results are doubtful; see the notes after them.", "structure": {"cell": {"a": 12.411, "b": 12.693, "c": 6.916, "beta": 113.56}, "sites": [["Ag", "4e", 0, 0.0039, 0.25], ["Mn", "4e", 0, 0.712, 0.25], ["Mn", "8f", 0.1999, 0.1584, 0.6114], ["H", "8f", 0.1133, 0.4834, 0.2973], ["As", "4e", 0, 0.3183, 0.25], ["As", "8f", 0.2209, 0.1174, 0.1144], ["O", "8f", 0.0341, 0.247, 0.4697], ["O", "8f", 0.1145, 0.4002, 0.2692], ["O", "8f", 0.1357, 0.4093, 0.835], ["O", "8f", 0.1496, 0.0013, 0.0999], ["O", "8f", 0.1523, 0.1776, 0.8778], ["O", "8f", 0.2113, 0.1902, 0.311]], "relaxed_in": "r²SCAN+U (U = 1.7 eV on Mn)", "starting_structure": "a measured one from the Crystallography Open Database"}, "values": {"electron_mass_mₑ": 0.41, "electron_masses_by_direction_mₑ": {"at 16° from the normal to the bc plane": 0.4, "across that direction": 0.42}, "electron_density_of_states_mass_mₑ": 0.41, "effective_density_of_conduction_states_at_300_K_per_cm3": 6.5e+18, "conduction_bottom_at": "Γ", "distance_to_the_next_conduction_band_of_its_spin_eV": 1.93, "hole_mass_mₑ": 4.5, "hole_masses_by_direction_mₑ": {"along c": 1.7, "normal to the bc plane": 19, "along b": 24}, "hole_density_of_states_mass_mₑ": 5.6, "effective_density_of_valence_states_at_300_K_per_cm3": 3.3e+20, "valence_top_at": "zone-boundary point k = (0.5, 0.5, −0.5)", "distance_to_the_next_valence_band_of_its_spin_eV": 0.03}, "ground_state": {"method": "r²SCAN+U", "program": "dft", "energy_above_hull_meV_per_atom": 0, "magnetic_order": "antiferromagnetic", "kind_of_order_is_decided_in_this_method": false}, "notes_on_the_results": {"notes": ["The remaining notes are on the crystal's structure and ground state.", "The magnetic order is undecided, since the lowest states are too close to rank with confidence.", "The gap depends on the order: in r²SCAN+U and on the same k-points, another state, with a net moment of 5.0 μB per formula unit, has a gap that is 0.14 eV narrower."], "on_the_method": {"known_error": "We have no test on magnets or on bands as narrow as its holes', whose masses depend strongly on the functional and the U, and whose real carriers often hop as small polarons."}}, "run_times": {"this_property": ["r²SCAN+U single point with band energies, 5 runs (42 atoms, 96 k-points, spin-polarised): from 2.3 min (bands at 61 k-points) to 8.3 min (bands at 320 k-points) on 16 vCPUs (AMD EPYC), summing to 33 min.", "BoltzTraP2, band interpolation and Boltzmann transport (42 atoms, 12 bands, 582 irreducible k-points): 10 s on 4 vCPUs (Intel Xeon).", "Together these used 8.7 vCPU-hours."]}}